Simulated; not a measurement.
{"formula": "Cu2MgSiTeSe3", "space_group": "Cm", "property": "elastic stiffness", "method": {"name": "r²SCAN, from the stresses under strains of about 1% with the atoms relaxed, at 0 K", "program": "dft", "known_error": "In our tests of r²SCAN on semiconductors and insulators without moments, the bulk modulus was typically 6% from the measured one (167 crystals), and the shear modulus 4%, mostly too high (57)."}, "notes": ["The constants are the independent ones, in Voigt's notation, with x along a and y in the plane of a and b.", "The first three moduli are a polycrystal's, as Hill's means of Reuss's and Voigt's bounds, and they give the sound speeds and the Debye temperature. The hydrostatic bulk modulus is a single crystal's, in the limit of zero pressure. The minimum conductivity is Cahill's estimate of what vibrations alone would carry in the same solid fully disordered, at high temperature, and isn't the crystal's.", "An elastically stable crystal can still have unstable vibrations.", "The values leave out spin–orbit coupling.", "The remaining notes are on the crystal's structure and ground state.", "r²SCAN puts Cu's and Ag's filled d levels too high, so such a compound's gap is typically 0.6 to 1.1 eV too narrow, and can close."], "structure": {"cell": {"a": 8.221, "b": 8.182, "c": 6.846, "beta": 125.95}, "sites": [["Cu", "4b", 0, 0.2374, 0], ["Mg", "2a", 0.4959, 0, 0.4671], ["Si", "2a", 0.9797, 0, 0.4823], ["Te", "2a", 0.3571, 0, 0.7535], ["Se", "2a", 0.885, 0, 0.7397], ["Se", "4b", 0.3611, 0.2746, 0.2292]], "relaxed_in": "r²SCAN", "starting_structure": "a calculated one from the Open Quantum Materials Database"}, "values": {"bulk_modulus_GPa": 61.8, "shear_modulus_GPa": 25.2, "young_modulus_GPa": 66.4, "poisson_ratio": 0.32, "elastically_stable": true, "elastic_constants_GPa": {"C11": 103, "C12": 34.8, "C13": 49.1, "C22": 106, "C23": 52.0, "C33": 77.8, "C44": 34.7, "C55": 34.6, "C66": 15.9, "C15": 1.3, "C25": -0.5, "C35": 1.2, "C46": -0.7}, "density_g_per_cm3": 4.85, "hydrostatic_bulk_modulus_GPa": 61.7, "bulk_modulus_bounds_GPa": [61.7, 62.0], "shear_modulus_bounds_GPa": [23.3, 27.0], "universal_anisotropy_index": 0.82, "bulk_over_shear_modulus": 2.46, "young_moduli_along_x_y_z_GPa": [71.5, 70.7, 41.0], "linear_compressibilities_along_x_y_z_per_TPa": [5.03, 4.53, 6.66], "longitudinal_sound_speed_km_per_s": 4.44, "transverse_sound_speed_km_per_s": 2.28, "mean_sound_speed_km_per_s": 2.55, "debye_temperature_K": 266, "minimum_lattice_thermal_conductivity_W_per_m_K": 0.61}, "ground_state": {"method": "r²SCAN", "program": "dft", "energy_above_hull_meV_per_atom": 49, "magnetic_order": "none"}, "run_times": {"this_property": ["r²SCAN relaxation in a fixed cell for the elastic constants, 4 runs (8 atoms, 5×5×5 k-mesh, 5 steps): 14 to 30 s each on 16 vCPUs, summing to 92 s.", "r²SCAN relaxation in a fixed cell for the elastic constants, 5 runs (8 atoms, 5×5×5 k-mesh): from 24 s (4 steps) to 82 s (5 steps) on 4 vCPUs, summing to 4.4 min.", "Together these used 42 vCPU-minutes."]}}